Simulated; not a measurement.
{"formula": "LaB2O4F", "space_group": "Pbca", "property": "orbital make-up of the electronic states", "method": {"name": "r²SCAN, with Löwdin's projections of the states", "program": "our DFT code", "known_error": "In our tests on 61 crystals, our DFT code and VASP agreed within 0.05 eV on a centre and 1 point on a share nine times in ten, but another choice of orbitals often changes a share by 10 to 60% of itself, and typically moves a centre by 0.1 eV, or by 0.3 for an early metal's d and 0.7 for a metal's p."}, "notes": ["Our DFT code projects the states on free atoms' orbitals, made orthogonal by Löwdin's method, and our own script averages over energy, so counts and shares are approximate.", "A shell's centre is the mean energy of the middle 80% of its filled states, over all its element's atoms, and its marks are the means around their 10% and 90% points. Its count includes its share of the bonds, so a formally empty shell has one too.", "What a shell has below the lowest energy that is counted, as in the 2s bands of N, O and F, is left out, so its count can be short.", "Energies are from the valence-band top, and states are counted down to −12 eV. A shell may have gaps between its marks, so its centre is a mean and needn't be a level. Weight in a distant band can pull a mark far out, and the centre too.", "The shares of the highest filled and the lowest empty state are means over any states that are degenerate with them. Those within 0.3 eV can differ, since a flatter band nearby can outweigh that state.", "The rest of the states lies in shells that aren't named, such as most elements' outer s, or in no orbital, as between the atoms. Most metals' empty p shells aren't projected on, so their neighbours' counts and shares take in part of that weight.", "The d shell of La is wide enough to take in part of the neighbours' states, so its weight in the filled states can be too high.", "The f shell of La is empty in the free atom, so its count is mixed in from other states, and its weight in the filled states depends much on the projection.", "r²SCAN puts the empty f levels of La too low, so their share of the lowest empty states can be too high.", "The remaining notes are on the crystal's structure and ground state.", "The gap in r²SCAN is typically 20 to 30% too narrow, by our tests."], "values": {"filled_shells": {"La 5d": {"electrons_per_atom": 1.0, "centre_eV": -2.71, "lower_mark_eV": -4.7, "upper_mark_eV": -0.7}, "La 4f": {"electrons_per_atom": 0.2, "centre_eV": -1.75, "lower_mark_eV": -3.9, "upper_mark_eV": -0.3}, "B 2p": {"electrons_per_atom": 1.1, "centre_eV": -4.63, "lower_mark_eV": -7.6, "upper_mark_eV": -1.9}, "O 2p": {"electrons_per_atom": 4.8, "centre_eV": -2.61, "lower_mark_eV": -6.9, "upper_mark_eV": -0.3}, "F 2p": {"electrons_per_atom": 5.5, "centre_eV": -2.39, "lower_mark_eV": -3.3, "upper_mark_eV": -1.4}}, "shares_within_0.3_eV_of_the_valence_band_top_percent": {"O 2p": 91, "F 2p": 3, "La 5d": 2, "B 2p": 1, "La 4f": 1, "the rest": 3}, "shares_within_0.3_eV_of_the_conduction_band_bottom_percent": {"La 4f": 97, "La 5d": 1, "B 2p": 1, "O 2p": 1}, "shares_of_the_highest_filled_state_percent": {"O 2p": 93, "F 2p": 1, "La 4f": 1, "B 2p": 1, "La 5d": 1, "the rest": 3}, "shares_of_the_lowest_empty_state_percent": {"La 4f": 93, "B 2p": 5, "La 5d": 1, "O 2p": 1, "the rest": 1}}, "structure": {"cell": {"a": 7.324, "b": 8.245, "c": 12.676}, "sites": [["La", "8c", 0.2479, 0.1134, 0.0234], ["B", "8c", 0.1543, 0.66, 0.3274], ["B", "8c", 0.2392, 0.5899, 0.7286], ["O", "8c", 0.0732, 0.6032, 0.4139], ["O", "8c", 0.1907, 0.6729, 0.8202], ["O", "8c", 0.2063, 0.5702, 0.2407], ["O", "8c", 0.2281, 0.6435, 0.6305], ["F", "8c", 0.0689, 0.1342, 0.4505]], "relaxed_in": "r²SCAN", "starting_structure": "a calculated one from the Materials Project"}, "ground_state": {"method": "r²SCAN", "program": "our DFT code", "energy_above_hull_meV_per_atom": 17, "magnetic_order": "none"}, "run_times": {"this_property": ["Our DFT code, r²SCAN single point with density of states (64 atoms, 36 k-points, 280-point k-mesh for the density of states): 2.4 min on 16 vCPUs (AMD EPYC)."]}}